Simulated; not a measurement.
{"formula": "Ba3Au2In3", "space_group": "Cmcm", "property": "electric field gradients and quadrupole couplings", "method": {"name": "r²SCAN", "program": "dft", "known_error": "These runs use's own PAW data, which differ from the ground state's."}, "notes": ["The gradients are for atoms at rest. Vzz is the tensor's principal value of largest size. A coupling is the size of eQVzz/h, for the isotope's tabulated quadrupole moment Q (Stone, IAEA, INDC(NDS)-0833, 2021). A site's number counts its element's sites in the structure's order.", "Spin–orbit coupling is left out, which can move the gradients at and beside Au and In. In our tests it moved some heavy elements' by next to nothing, and Bi's in Bi₂Se₃ by over half."], "caution": "Some of these results are doubtful; see the notes after them.", "structure": {"cell": {"a": 4.767, "b": 12.193, "c": 17.896}, "sites": [["Ba", "4c", 0, 0.1654, 0.25], ["Ba", "8f", 0, 0.4563, 0.1062], ["Au", "8f", 0, 0.254, 0.6145], ["In", "4c", 0, 0.871, 0.25], ["In", "8f", 0, 0.1729, 0.0363]], "relaxed_in": "r²SCAN", "starting_structure": "a calculated one from the Alexandria database"}, "values": {"sites": {"Ba1": {"Vzz_1e21_V_per_m2": 4.51, "asymmetry": 0.53, "isotope": "137Ba", "quadrupole_coupling_size_MHz": 25.7, "highest_NQR_line_MHz": 13.5}, "Ba2": {"Vzz_1e21_V_per_m2": 8.19, "asymmetry": 0.08, "isotope": "137Ba", "quadrupole_coupling_size_MHz": 46.7, "highest_NQR_line_MHz": 23.4}, "Au": {"Vzz_1e21_V_per_m2": 23.9, "asymmetry": 0.5, "Vzz_axis": "at 72° to its shortest bond (to In)", "isotope": "197Au", "quadrupole_coupling_size_MHz": 316, "highest_NQR_line_MHz": 164}, "In1": {"Vzz_1e21_V_per_m2": 7.03, "asymmetry": 0.32, "isotope": "115In", "quadrupole_coupling_size_MHz": 131, "highest_NQR_line_MHz": 21.7}, "In2": {"Vzz_1e21_V_per_m2": 6.91, "asymmetry": 0.03, "isotope": "115In", "quadrupole_coupling_size_MHz": 129, "highest_NQR_line_MHz": 21.5}}}, "ground_state": {"method": "r²SCAN", "program": "dft", "energy_above_hull_meV_per_atom": 65, "magnetic_order": "none"}, "notes_on_the_results": {"notes": ["By Löwdin's projections in the DFT code, Au's d orbitals hold 9.65 electrons, and dxy + dx²−y² − (dxz + dyz)/2 − dz² is −0.03, with z along the axis of Vzz. These counts move charge from anions to cations, so they compare only between sites with like neighbours, and to about 0.03 electron. A positive imbalance makes Vzz more positive, but uneven p orbitals, which aren't counted, often outweigh it.", "The gradient at Au is less sure than the known error says. Those of linear gold(I) were 11 to 38% too small, and those of square-planar gold(III) up to 1.9 mm/s off, most of all where the measured one is near zero.", "At Ba1, Ba2, In1 and In2, a coarser mesh of k-points may change the gradient by up to a quarter, or by 0.04 × 10²¹ V/m² where it is small."]}, "run_times": {"this_property": ["r²SCAN single point with electric field gradients (16 atoms, 480 k-points): 10 min on 4 vCPUs (Intel Xeon).", "r²SCAN single point with electric field gradients on a coarser k-mesh as a check (16 atoms, 192 k-points): 3.9 min on 4 vCPUs (Intel Xeon).", "r²SCAN single point (16 atoms, 192 k-points): 39 s on 16 vCPUs (AMD EPYC).", "Together these used 66 vCPU-minutes."]}}